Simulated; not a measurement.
{"formula": "K5U2O4F9", "space_group": "C2/c", "property": "Bader charges", "method": {"name": "r²SCAN, with Bader's analysis of the density", "program": "our DFT code", "known_error": "In our tests on over 100 crystals, our DFT code's and VASP's mean charges of an element differed by 0.01 e in the median, and by about 0.3 e at most, in perchlorates, where our DFT code's match a calculation with all the electrons."}, "notes": ["A Bader charge is not an oxidation state: in a salt it's usually smaller, and in an alloy it also counts how the atoms share the space.", "Our own script averages the atoms' charges, and gives any maximum of the density on a bond between two like atoms of a non-metal or metalloid to those atoms.", "The values leave out spin–orbit coupling.", "The remaining notes are on the crystal's structure and ground state.", "Where empty 5f levels set the gap, that in r²SCAN can be far narrower than a hybrid functional's, and we haven't tested it against measurement.", "With spin–orbit coupling a gap in r²SCAN is usually too narrow, so it needn't be nearer the real one than the gap without."], "caution": "The crystal's structure or ground state is in some doubt; see the notes after the results.", "values": {"mean_charges_e": {"K": 0.9, "U": 3.18, "O": -0.99, "F": -0.77}, "mean_basin_volumes_Å3": {"K": 19.5, "U": 14.0, "O": 17.7, "F": 15.7}}, "structure": {"cell": {"a": 19.697, "b": 6.09, "c": 11.56, "beta": 101.57}, "sites": [["K", "4c", 0.25, 0.25, 0], ["K", "8f", 0.0223, 0.2459, 0.9173], ["K", "8f", 0.1809, 0.2566, 0.633], ["U", "8f", 0.1126, 0.2405, 0.284], ["O", "8f", 0.0801, 0.4964, 0.7216], ["O", "8f", 0.1437, 0.0231, 0.8476], ["F", "4e", 0, 0.0825, 0.25], ["F", "8f", 0.0659, 0.3272, 0.4404], ["F", "8f", 0.089, 0.0667, 0.1087], ["F", "8f", 0.198, 0.3904, 0.4195], ["F", "8f", 0.2043, 0.2949, 0.1971]], "relaxed_in": "r²SCAN", "starting_structure": "a calculated one from the Materials Project"}, "ground_state": {"method": "r²SCAN", "program": "our DFT code", "energy_above_hull_meV_per_atom": 0, "magnetic_order": "none"}, "notes_on_the_results": {"notes": ["The remaining notes are on the crystal's structure and ground state.", "Learned potentials relaxed some other structures of this formula and put them higher, and DFT didn't calculate them, so one may still be lower.", "The ground state's band edges weren't searched for again with spin–orbit coupling, so its gap with that may be too wide."]}, "run_times": {"this_property": ["Our DFT code, r²SCAN single point with Bader charges (40 atoms, 60 k-points): 40 s on 16 vCPUs (AMD EPYC)."]}}